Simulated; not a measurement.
{"material": "amorphous Hf₆₁Lu₂₉Si₁₀ oxide", "family": "amorphous high-κ oxides", "design": {"base": "Hf", "second": "Si", "second_percent": 10, "third": "Lu", "third_percent": 29, "fourth": null, "fourth_percent": 0, "nitrogen": 0}, "nominal_atomic_percent": {"Hf": 21.37, "Lu": 10.16, "O": 64.97, "Si": 3.5}, "method": "One cell of this glass, which learned potentials quenched from the melt and DFT then relaxed. One cell's values scatter about the glass's. Springs kept the hot anions from pairing. So fast a quench leaves more disorder than a real glass has, and the composition may really crystallise or unmix. VASP then calculated the cells in r²SCAN+rVV10 at one k-point, without spin. A cell counts as relaxed if no force is over 0.15 eV/Å. A learned potential proposes how the ions follow a strain or a field, and directions in which it slides are pinned. That can leave one cell's modulus a fifth too high. The moduli are Voigt's averages, an upper bound. Neighbours are counted within 1.32 times the cation's usual distance to its three nearest anions, and their means are over the cations. The mean bond length averages each kind of bond's median. The formation energy is from the elements' crystals and molecules, whose runs had their own cutoff and k-meshes, with no correction. The electrons' responses are plain r²SCAN's. The spectrum is of independent electrons on a finer mesh, with the empty bands raised by HSE06's shift. Tauc's line is fitted where α is 30,000 to 200,000 per cm, and no gap is given where it ends well below the cells' lowest transitions. The index is at 633 nm, from ε∞ in a finite field, with that spectrum's dispersion.", "check_against_measurements": {"summary": "Against measurements on dense films and bulk glasses of oxides and oxynitrides, this method's mean error, and its root-mean-square error in a change, were: density 1% low and 5% (45 cases); Young's modulus 18% low and 21% (29 cases); index 1% high and 3% (34 cases); dielectric constant κ 3% low and 37% (76 cases); Tauc gap 13% low and 23% (31 cases, and 1 with no value). Over amorphous materials of all sorts, they were 1% high and 2% for 50 bond lengths, and 1% high and 13% for 53 coordination numbers. No formation energy or thermal conductivity was compared.", "properties": {"density": {"bar": "met", "least_change_taken_as_resolved": "12%"}, "Young's modulus": {"bar": "missed, with an error in a change of 21% (23% among films), against a bar of 11% and 64% for predicting no change", "least_change_taken_as_resolved": "26%"}, "refractive index": {"bar": "missed, with an error in a change of 4.1% among films, against a bar of 3.5% and 19% for predicting no change", "least_change_taken_as_resolved": "7%"}, "dielectric constant κ": {"bar": "missed, with an error in a change of 37% (45% among films), against a bar of 15% and 90% for predicting no change", "least_change_taken_as_resolved": "57%"}, "Tauc gap": {"bar": "missed, with an error in a change of 23%, against a bar of 9% and 39% for predicting no change", "least_change_taken_as_resolved": "26%"}, "mean bond length": {"bar": "missed, with an error in a change of 2.7% among films, against a bar of 2% and 22% for predicting no change", "least_change_taken_as_resolved": "4%"}, "mean coordination number": {"bar": "missed, with an error in a change of 13% (15% among films), against a bar of 10% and 69% for predicting no change", "least_change_taken_as_resolved": "17%"}}}, "atoms_in_the_cell": {"Hf": 21, "Lu": 10, "O": 65, "Si": 4}, "density_g_per_cm3": 8.773, "youngs_modulus_gpa": 155.491, "mean_coordination": 6.143, "mean_bond_length_angstrom": 2.111, "formation_energy_ev_per_atom": -3.661, "static_dielectric_constant": 16.716, "refractive_index": 2.009, "tauc_gap_ev": 5.621, "bulk_modulus_gpa": 127.154, "shear_modulus_gpa": 59.98, "electronic_dielectric_constant": 3.93, "hse06_gap_between_levels_at_gamma_ev": 5.647, "failures": [], "structure_from_the_learned_potential": {"cubic_cell_side_angstrom": 10.84, "positions_angstrom": {"Hf": [[2.995, 8.685, 4.159], [9.336, 3.885, 3.953], [8.719, 7.008, 6.11], [10.083, 2.981, 0.447], [1.296, 5.255, 3.121], [3.746, 2.527, 4.738], [1.058, 10.682, 6.124], [6.77, 4.308, 6.088], [2.102, 7.71, 0.779], [8.584, 10.364, 0.976], [2.415, 4.406, 0.231], [10.675, 6.254, 9.028], [4.732, 6.262, 9.043], [6.791, 2.293, 2.715], [9.794, 6.579, 1.139], [6.261, 5.271, 0.956], [5.619, 8.077, 6.558], [10.305, 8.626, 3.737], [7.855, 1.262, 8.64], [2.55, 8.828, 8.428], [7.867, 4.494, 9.175]], "Lu": [[4.36, 5.606, 3.577], [0.465, 0.769, 2.873], [4.965, 9.16, 0.837], [1.652, 3.171, 8.043], [1.463, 0.595, 10.265], [1.583, 6.47, 6.352], [7.783, 8.223, 9.298], [4.825, 3.126, 9.52], [8.19, 10.429, 5.348], [7.189, 7.863, 2.646]], "O": [[10.381, 0.872, 0.734], [3.621, 7.106, 7.468], [0.608, 5.009, 7.669], [1.833, 1.404, 4.613], [5.695, 4.684, 8.093], [3.664, 7.78, 10.189], [5.005, 4.085, 5.126], [4.405, 1.452, 6.351], [9.548, 4.934, 10.5], [10.401, 2.169, 4.272], [5.78, 7.931, 8.563], [3.646, 2.784, 0.531], [6.573, 0.807, 4.14], [3.92, 10.476, 4.31], [0.632, 7.396, 2.251], [1.184, 9.743, 3.755], [0.937, 7.622, 8.105], [7.674, 3.277, 7.572], [10.244, 9.86, 5.614], [2.36, 6.578, 4.308], [6.849, 6.175, 9.979], [4.628, 7.633, 4.771], [1.69, 9.295, 10.402], [5.849, 9.534, 2.826], [4.169, 10.026, 7.884], [10.608, 7.196, 5.312], [3.246, 8.615, 2.114], [8.821, 6.17, 8.079], [8.613, 5.091, 5.443], [0.848, 3.843, 1.551], [10.09, 5.407, 2.863], [1.383, 10.535, 8.115], [7.951, 6.101, 1.688], [8.391, 10.466, 9.749], [0.461, 1.868, 6.673], [2.206, 8.941, 6.122], [9.427, 10.499, 3.112], [8.762, 3.064, 2.1], [0.46, 4.272, 4.822], [9.21, 8.402, 1.923], [4.551, 1.752, 2.798], [7.311, 0.897, 1.362], [6.101, 9.736, 5.528], [5.431, 6.784, 2.049], [9.008, 2.614, 9.627], [7.501, 3.132, 4.465], [8.452, 0.727, 6.975], [3.258, 1.61, 8.73], [6.615, 6.394, 6.075], [8.341, 8.208, 4.441], [2.757, 5.823, 1.709], [7.082, 8.891, 0.559], [9.672, 7.64, 10.232], [0.995, 2.796, 10.091], [4.498, 5.156, 10.768], [5.787, 1.258, 8.605], [6.695, 3.57, 10.545], [3.026, 4.471, 9.067], [2.362, 3.352, 6.01], [4.417, 0.285, 0.495], [2.164, 0.935, 1.536], [5.832, 4.068, 2.472], [1.079, 6.1, 10.662], [2.875, 3.953, 3.504], [7.811, 8.574, 7.067]], "Si": [[0.897, 2.691, 5.293], [3.723, 1.404, 1.424], [5.515, 10.406, 4.146], [4.391, 0.791, 7.82]]}}, "structure_relaxed_by_dft": {"cubic_cell_side_angstrom": 10.797, "positions_angstrom": {"Hf": [[2.984, 8.663, 4.145], [9.287, 3.894, 3.959], [8.676, 6.983, 6.111], [10.043, 2.966, 0.456], [1.281, 5.246, 3.101], [3.733, 2.528, 4.698], [1.06, 10.637, 6.106], [6.73, 4.302, 6.077], [2.079, 7.665, 0.775], [8.562, 10.327, 0.97], [2.418, 4.389, 0.227], [10.63, 6.221, 9.008], [4.706, 6.222, 8.993], [6.767, 2.316, 2.688], [9.721, 6.551, 1.151], [6.224, 5.267, 0.944], [5.579, 8.079, 6.538], [10.276, 8.553, 3.754], [7.857, 1.265, 8.58], [2.531, 8.761, 8.368], [7.838, 4.475, 9.138]], "Lu": [[4.342, 5.62, 3.55], [0.424, 0.77, 2.882], [4.938, 9.067, 0.785], [1.636, 3.122, 8.036], [1.529, 0.582, 10.235], [1.583, 6.291, 6.316], [7.77, 8.217, 9.256], [4.822, 3.092, 9.476], [8.173, 10.39, 5.294], [7.135, 7.868, 2.66]], "O": [[10.341, 0.861, 0.746], [3.621, 7.046, 7.394], [0.525, 4.914, 7.668], [1.835, 1.429, 4.596], [5.721, 4.652, 8.075], [3.618, 7.711, 10.116], [4.965, 4.099, 5.12], [4.392, 1.448, 6.308], [9.502, 4.919, 10.479], [10.351, 2.191, 4.283], [5.745, 7.905, 8.55], [3.631, 2.752, 0.516], [6.548, 0.85, 4.117], [3.882, 10.47, 4.285], [0.624, 7.354, 2.238], [1.174, 9.701, 3.753], [0.958, 7.53, 8.037], [7.654, 3.241, 7.537], [10.22, 9.772, 5.613], [2.358, 6.574, 4.283], [6.823, 6.152, 9.954], [4.652, 7.622, 4.706], [1.668, 9.236, 10.348], [5.805, 9.553, 2.777], [4.178, 9.946, 7.805], [10.578, 7.136, 5.305], [3.212, 8.593, 2.098], [8.77, 6.175, 8.074], [8.588, 5.07, 5.466], [0.828, 3.846, 1.562], [10.035, 5.425, 2.889], [1.385, 10.478, 8.088], [7.9, 6.067, 1.74], [8.384, 10.432, 9.705], [0.463, 1.859, 6.655], [2.229, 8.928, 6.102], [9.351, 10.459, 3.143], [8.736, 3.069, 2.102], [0.469, 4.295, 4.828], [9.176, 8.379, 1.936], [4.556, 1.735, 2.765], [7.292, 0.906, 1.348], [6.069, 9.721, 5.48], [5.378, 6.817, 1.973], [8.986, 2.613, 9.587], [7.448, 3.159, 4.441], [8.506, 0.727, 6.933], [3.254, 1.565, 8.691], [6.585, 6.38, 6.066], [8.31, 8.161, 4.444], [2.761, 5.8, 1.708], [7.073, 8.854, 0.55], [9.662, 7.622, 10.207], [1.01, 2.785, 10.085], [4.467, 5.118, 10.716], [5.787, 1.227, 8.545], [6.683, 3.547, 10.536], [3.03, 4.457, 8.997], [2.363, 3.388, 6.005], [4.325, 0.249, 0.435], [2.149, 0.933, 1.578], [5.776, 4.081, 2.473], [1.086, 6.045, 10.614], [2.849, 3.934, 3.485], [7.754, 8.57, 7.032]], "Si": [[0.901, 2.707, 5.287], [3.705, 1.375, 1.414], [5.479, 10.413, 4.11], [4.391, 0.759, 7.767]]}}, "run_times": ["melt and quench on the learned potential PET-MAD-S 1.6 (with VASP's single points, to correct its pressure), 6 runs (97 to 100 atoms): 8,935 to 11,709 s each on 4 vCPUs (AMD EPYC).", "r²SCAN+rVV10 relaxation in VASP, 6 runs (97 to 100 atoms): 1,129 to 4,322 s each on 16 vCPUs (AMD EPYC).", "r²SCAN response to a field in VASP, 4 runs (97 to 100 atoms): 2,068 to 3,582 s each on 16 vCPUs (AMD EPYC).", "r²SCAN+rVV10 force constants in VASP, 4 runs (97 to 100 atoms): 780 to 1,662 s each on 16 vCPUs (AMD EPYC).", "r²SCAN+rVV10 elastic constants in VASP, 6 runs (97 to 100 atoms): 1,964 to 4,833 s each on 16 vCPUs (AMD EPYC).", "HSE06 levels in VASP, 4 runs (97 to 100 atoms): 347 to 593 s each on 16 vCPUs (AMD EPYC, Intel Xeon).", "r²SCAN optical spectrum in VASP, 4 runs (97 to 100 atoms): 1,273 to 1,512 s each on 16 vCPUs (AMD EPYC)."]}